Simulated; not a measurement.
{"formula": "CaAuScTe3", "space_group": "Cmcm", "property": "effective masses", "method": {"name": "r²SCAN+rVV10 without spin–orbit coupling or phonons, as the bare bands' conductivity masses, averaged over each edge's carriers at 300 K", "program": "The DFT code and BoltzTraP2 26.3.1", "known_error": "In our tests against HSE06 with spin–orbit coupling, r²SCAN's mean masses were 8% off for the electrons of 12 semiconductors and 13% off for the holes of nine, which were mostly too light."}, "notes": ["A carrier's mass is the harmonic mean over directions.", "The distance to the next band is the least at one k-point, among the states within 0.1 eV of the edge.", "Spin–orbit coupling on its heavy atoms can change the masses markedly.", "Coordinates of k are in the reciprocal axes of the conventional cell.", "The remaining notes are on the crystal's structure and ground state.", "The ground state's two gaps alone don't show whether spin–orbit coupling has inverted the bands.", "Without spin–orbit coupling, a narrow gap in r²SCAN+rVV10 of a compound of Sb, Te, Hg or Tl can be too wide as well as too narrow.", "With spin–orbit coupling a gap in r²SCAN+rVV10 is usually too narrow, unless the bands are inverted, so it needn't be nearer the real one than the gap without."], "values": {"electron_mass_mₑ": 0.83, "electron_masses_by_direction_mₑ": {"along a": 0.33, "along c": 3.3, "along b": 3.4}, "electron_density_of_states_mass_mₑ": 1.5, "effective_density_of_conduction_states_at_300_K_per_cm3": 4.6e+19, "conduction_bottom_at": "zone-boundary point k = (0, 1, 0)", "distance_to_the_next_conduction_band_eV": 0.0, "hole_mass_mₑ": 0.37, "hole_masses_by_direction_mₑ": {"along a": 0.16, "along c": 0.73, "along b": 3.3}, "hole_density_of_states_mass_mₑ": 0.66, "effective_density_of_valence_states_at_300_K_per_cm3": 1.3e+19, "valence_top_at": "Γ", "distance_to_the_next_valence_band_eV": 0.01}, "structure": {"cell": {"a": 4.172, "b": 14.094, "c": 11.117}, "sites": [["Ca", "4c", 0, 0.2247, 0.25], ["Au", "4c", 0, 0.5354, 0.25], ["Sc", "4a", 0, 0, 0], ["Te", "4c", 0, 0.9044, 0.25], ["Te", "8f", 0, 0.3573, 0.5488]], "relaxed_in": "r²SCAN+rVV10", "starting_structure": "a calculated one from the Open Quantum Materials Database"}, "ground_state": {"method": "r²SCAN+rVV10", "program": "dft", "energy_above_hull_meV_per_atom": 86, "magnetic_order": "none"}, "run_times": {"this_property": ["r²SCAN+rVV10 single point with band energies, 6 runs (12 atoms, 80 k-points): from 9 s (bands at 42 k-points) to 49 s (bands at 251 k-points) on 16 vCPUs, summing to 2.7 min.", "BoltzTraP2, band interpolation and Boltzmann transport (12 atoms, 4 bands, 696 irreducible k-points): 15 s on 4 vCPUs (AMD EPYC).", "Together these used 44 vCPU-minutes."]}}